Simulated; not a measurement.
{"formula": "YbPt(CO3)2", "space_group": "P-1", "property": "plasma frequency and Fermi velocity", "method": {"name": "r²SCAN", "program": "The DFT code and BoltzTraP2 26.3.1", "known_error": "In our tests on 28 metals, its plasma frequencies missed the measured ones by 13% in the median and were mostly too high, most of all in the magnets Fe and FeSn, at 1.7 and 2.6 times the measured."}, "notes": ["BoltzTraP2 interpolated the bands from 2380 irreducible k-points. The sums over the Fermi surface are at 300 K, without spin–orbit coupling. The plasma frequency is Drude's, unscreened. All electrons are taken to have one mean free path λ, which isn't calculated. Correlations that make electrons heavier are left out.", "These are the figures of the magnetic order that is given, and can change much with that order.", "The remaining notes are on the crystal's structure and ground state.", "r²SCAN binds trivalent Yb too weakly, by about 0.6 eV for each Yb atom beyond its usual error, and divalent YbCl₂ by 0.4, in our tests against measurement.", "r²SCAN can give a metal moments that are too large, or that the real one lacks, and can choose the wrong order."], "caution": "Some of these results are doubtful; see the notes after them.", "values": {"plasma_frequency_eV": 0.67, "rms_fermi_velocity_1e5_m_per_s": 0.67, "resistivity_times_mean_free_path_1e-16_ohm_m2": 87.4, "lowest_plasma_frequency_eV": 0.24, "highest_plasma_frequency_eV": 0.99, "resistivity_times_mean_free_path_along_best_axis_1e-16_ohm_m2": 41.7, "resistivity_times_mean_free_path_along_worst_axis_1e-16_ohm_m2": 510, "spin_polarisation_of_current_percent": 100}, "structure": {"cell": {"a": 4.143, "b": 4.915, "c": 6.553, "alpha": 96.81, "beta": 95.55, "gamma": 109.02}, "sites": [["Yb", "1a", 0, 0, 0], ["Pt", "1g", 0, 0.5, 0.5], ["C", "2i", 0.5047, 0.3695, 0.7771], ["O", "2i", 0.183, 0.2768, 0.6988], ["O", "2i", 0.2779, 0.3975, 0.2723], ["O", "2i", 0.4082, 0.7663, 0.0867]], "relaxed_in": "r²SCAN", "starting_structure": "a calculated one from the Alexandria database"}, "ground_state": {"method": "r²SCAN", "program": "dft", "energy_above_hull_meV_per_atom": 137, "magnetic_order": "ferrimagnetic", "kind_of_order_is_decided_in_this_method": false}, "notes_on_the_results": {"notes": ["The plasma frequency is 0.99 eV at 14° from [11−1], 0.55 at 13° from [1−10] and 0.24 at 26° from [111], with a root mean square of 0.67.", "The resistivity times λ is 41.7 × 10⁻¹⁶ Ω m² at 13° from [01−1], 119 at 19° from [1−10] and 510 at 25° from [111], with a harmonic mean of 87.4.", "The mean plasma frequency is 0.00 eV for the spin of the positive moments and 0.67 eV for the spin of the negative moments, which add in squares. In these sums the two spins have 0.00 and 0.48 states per eV and atom. With one relaxation time, the current's spin polarisation is 100%, in favour of the spin of the negative moments.", "r²SCAN puts ytterbium's filled 4f states too high, so the real crystal may be a semiconductor, with no Fermi surface.", "The remaining notes are on the crystal's structure and ground state.", "The magnetic order is undecided, since the lowest states are too close to rank with confidence.", "r²SCAN puts ytterbium's filled 4f states too high, which often closes a gap, and then makes its magnetic order unreliable. In that functional the crystal's electrons nearly fill whole bands, so the real one may well be a semiconductor.", "Spin–orbit coupling takes the ground state's density of states at the Fermi level from 0.48 to 0.69 per eV per atom. So large a change may come from a sharp peak, and is then unreliable.", "Its moment on Yb probably comes from its 4f states lying too high, since divalent Yb has none."]}, "run_times": {"this_property": ["r²SCAN single point with band energies, 6 runs (10 atoms, 768 k-points, spin-polarised): from 48 s (bands at 882 k-points) to 63 s (bands at 320 k-points) on 16 vCPUs (Intel Xeon), summing to 5.8 min.", "BoltzTraP2, band interpolation and Boltzmann transport, 3 runs (10 atoms, 7 bands): from 5 s (298 irreducible k-points) to 33 s (2,380 irreducible k-points) on 4 vCPUs (AMD EPYC), summing to 45 s.", "Together these used 96 vCPU-minutes."]}}